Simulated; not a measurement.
{"formula": "AlTi3N2", "space_group": "P6_3/mmc", "property": "orbital make-up of the electronic states", "method": {"name": "r²SCAN, with Löwdin's projections of the states", "program": "our DFT code", "known_error": "In our tests on 61 crystals, our DFT code and VASP agreed within 0.05 eV on a centre and 1 point on a share nine times in ten, but another choice of orbitals often changes a share by 10 to 60% of itself, and typically moves a centre by 0.1 eV, or by 0.3 for an early metal's d and 0.7 for a metal's p."}, "notes": ["Our DFT code projects the states on free atoms' orbitals, made orthogonal by Löwdin's method, and our own script averages over energy, so counts and shares are approximate.", "A shell's centre is the mean energy of the middle 80% of its filled states, over all its element's atoms, and its marks are the means around their 10% and 90% points. Its count includes its share of the bonds, so a formally empty shell has one too.", "What a shell has below the lowest energy that is counted, as in the 2s bands of N, O and F, is left out, so its count can be short.", "Energies are from the Fermi level, and states are counted down to −12 eV. A shell may have gaps between its marks, so its centre is a mean and needn't be a level. Weight in a distant band can pull a mark far out, and the centre too.", "Densities of states are of both spins, and are converged to about 5%, except beside narrow peaks and in dips. Those at the Fermi level are averaged over about 0.1 eV, so beside a steep edge they take in its tail.", "The rest of the states lies in shells that aren't named, such as most elements' outer s, or in no orbital, as between the atoms. Most metals' empty p shells aren't projected on, so their neighbours' counts and shares take in part of that weight."], "values": {"filled_shells": {"Al 3p": {"electrons_per_atom": 2.3, "centre_eV": -2.94, "lower_mark_eV": -6.7, "upper_mark_eV": -1.2}, "Ti 3d": {"electrons_per_atom": 2.7, "centre_eV": -2.92, "lower_mark_eV": -6.3, "upper_mark_eV": -0.3}, "N 2p": {"electrons_per_atom": 4.1, "centre_eV": -5.56, "lower_mark_eV": -7.0, "upper_mark_eV": -4.3}}, "states_at_the_fermi_level_per_eV_per_atom": 0.5, "mean_states_per_eV_per_atom_in_ranges_from_the_fermi_level": {"−1.5 to 0 eV": 0.43, "−0.3 to 0 eV": 0.49, "0 to 0.3 eV": 0.45, "0 to 1.5 eV": 0.56}, "shares_at_the_fermi_level_percent": {"Ti 3d": 84, "N 2p": 10, "Al 3p": 2, "the rest": 4}, "states_at_the_fermi_level_per_eV_per_atom_of_its_element": {"Al 3p": 0.074, "Ti 3d": 0.84, "N 2p": 0.14}}, "structure": {"cell": {"a": 2.981, "c": 18.476}, "sites": [["Al", "2b", 0, 0, 0.25], ["Ti", "2a", 0, 0, 0], ["Ti", "4f", "1/3", "2/3", 0.1294], ["N", "4f", "1/3", "2/3", 0.5673]], "relaxed_in": "r²SCAN", "starting_structure": "a calculated one, made by putting other elements into a structure from the Materials Project or the Crystallography Open Database and relaxing it with the learned potential PET-OMat"}, "ground_state": {"method": "r²SCAN", "program": "our DFT code", "energy_above_hull_meV_per_atom": 15, "magnetic_order": "none"}, "notes_on_the_results": {"notes": ["Within 1.5 eV of the Fermi level the density of states, per eV and atom and averaged over about 0.1 eV, is highest (0.99) at +1.30 eV. Within 1.5 eV of the Fermi level it is lowest (0.20) at +0.45 eV."]}, "run_times": {"this_property": ["Our DFT code, r²SCAN single point with density of states (12 atoms, 588 k-points, 2,500-point k-mesh for the density of states): 12 s on 16 vCPUs (AMD EPYC)."]}}